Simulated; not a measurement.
{"formula": "La2Pd3ZnAl4", "space_group": "P-4m2", "property": "Bader charges", "method": {"name": "r²SCAN, with Bader's analysis of the density", "program": "our DFT code", "known_error": "In our tests on over 100 crystals, our DFT code's and VASP's mean charges of an element differed by 0.01 e in the median, and by about 0.3 e at most, in perchlorates, where our DFT code's match a calculation with all the electrons."}, "notes": ["Sites are numbered by element in the order of the structure's list, and are given only where an element's atoms differ by 0.05 e or more.", "A Bader charge is not an oxidation state: in a salt it's usually smaller, and in an alloy it also counts how the atoms share the space.", "Our own script averages the atoms' charges, and gives any maximum of the density on a bond between two like atoms of a non-metal or metalloid to those atoms.", "Electrons between the atoms, as in an electride, count as an atom's unless the density has a maximum there."], "values": {"mean_charges_e": {"La": 1.53, "Pd": -2.35, "Zn": -0.93, "Al": 1.23}, "charges_of_unlike_sites_e": {"Pd1": -1.81, "Pd2": -2.62, "Al1": 1.38, "Al2": 1.37, "Al3": 1.08}, "mean_basin_volumes_Å3": {"La": 22.3, "Pd": 29.5, "Zn": 20.8, "Al": 11.1}}, "structure": {"cell": {"a": 4.395, "c": 10.272}, "sites": [["La", "2g", 0, 0.5, 0.246], ["Pd", "1a", 0, 0, 0], ["Pd", "2g", 0, 0.5, 0.6256], ["Zn", "1b", 0.5, 0.5, 0], ["Al", "1c", 0.5, 0.5, 0.5], ["Al", "1d", 0, 0, 0.5], ["Al", "2g", 0, 0.5, 0.8703]], "relaxed_in": "r²SCAN", "starting_structure": "a calculated one from the Alexandria database"}, "ground_state": {"method": "r²SCAN", "program": "our DFT code", "energy_above_hull_meV_per_atom": 33, "magnetic_order": "none"}, "run_times": {"this_property": ["Our DFT code, r²SCAN single point with Bader charges (10 atoms, 432 k-points): 44 s on 4 vCPUs (AMD EPYC)."]}}